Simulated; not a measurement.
{"formula": "Sr6CaZr(BO3)6", "space_group": "R-3", "property": "point defect", "of": {"defect": "La on Ca's site"}, "method": {"name": "r²SCAN supercell at one k-point, searched from several starting structures in PBEsol, relaxed in VASP, given its energies by single points in our DFT code, corrected for its size, and set against HSE06's band edges", "program": "VASP 6.6.1 for the supercells' structures, with our DFT code for their energies, our DFT code for the band edges and the permittivity, and pydefect 0.10.1 for the correction", "known_error": "Twenty donors' levels were 0.15 eV from measured ones on average, but the seven deeper than 0.1 eV were 0.4 off and the worst 1.4; formation energies were 0.5 eV off for Schottky and Frenkel pairs, nearly all in halides, and a like calculation of neutral oxygen vacancies was 0.8 eV off. All those tests but the oxygen vacancies' had VASP's energies for the supercells, and not our DFT code's. The cells weren't relaxed again in our DFT code, which would usually change the energies only slightly. A capture's relaxation and emission peak are more sensitive to that."}, "notes": ["Charges from +1 to −1 were calculated, in a supercell of 128 atoms whose images lie 12.3 Å apart. There, at one mean-value k-point, away from Γ, VASP relaxed nine defect structures with PBEsol, and then, with r²SCAN, the best at each charge that the defect held. A relaxation stops, often at its first step in the second functional, once it is predicted to gain under 4 meV more in the first or 8 meV in the second, and that gain is counted. One that runs out of steps may have up to 50 meV left. The size correction (after Kumagai and Oba) uses a static permittivity of 11.7 to 12.0 by axis.", "The remaining notes are on the crystal's structure and ground state.", "The gap in r²SCAN is typically 20 to 30% too narrow, by our tests."], "caution": "Some of these results are doubtful; see the notes after them.", "structure": {"cell": {"a": 12.298, "c": 9.349}, "sites": [["Sr", "18f", 0.0365, 0.4664, 0.3133], ["Ca", "3a", 0, 0, 0], ["Zr", "3b", 0, 0, 0.5], ["B", "18f", 0.0598, 0.1968, 0.2371], ["O", "18f", 0.006, 0.264, 0.1906], ["O", "18f", 0.0353, 0.8673, 0.1531], ["O", "18f", 0.0449, 0.1601, 0.3819]], "relaxed_in": "r²SCAN", "starting_structure": "a calculated one from the Materials Cloud three-dimensional crystals database, as copied in the data set Massive Atomic Diversity"}, "values": {"host_band_gap_eV": 6.08, "stable_charges": [1, 0], "further_charges_may_be_stable": true, "transition_levels": [{"charges": "+1/0", "above_valence_band_eV": 4.47, "below_conduction_band_eV": 1.61, "kind": "electron localised at the defect"}], "formation_energy_with_fermi_level_at_valence_band_top_eV": {"+1": -3.4, "0": 1.07}, "formation_energy_with_fermi_level_in_mid_gap_eV": -0.35, "growth_for_these_energies": {"favours_the_defect": "most", "chemical_potentials_from_elements_at_0_K_eV": {"La": -3.35, "Ca": -2.73}, "in_equilibrium_with": ["solid Sr₃(BO₃)₂ from the Materials Project", "solid Sr₂Zr₇O₁₆ from the Materials Project", "solid SrZr(BO₃)₂ from OQMD", "solid ZrB₂ from the Materials Project", "solid LaBO₃ from the Materials Project"]}, "unpaired_electrons": {"+1": 0, "0": 1}, "capture_of_a_carrier": {"charge_before": 0, "captures": "hole", "zero_phonon_line_eV": 4.47, "relaxation_energy_eV": 1.24, "mean_phonon_energy_meV": 80, "huang_rhys_factor": 15.5, "classical_barrier_to_nonradiative_capture_eV": 2.1, "emission_peak_if_radiative_eV": 3.23, "emission_width_at_300_K_eV": 0.78}}, "ground_state": {"method": "r²SCAN", "program": "our DFT code", "energy_above_hull_meV_per_atom": 0, "magnetic_order": "none"}, "notes_on_the_results": {"notes": ["Aligned by the mean electrostatic potential, HSE06's valence-band top lies 0.84 eV below r²SCAN's, and its conduction-band bottom 0.39 eV above r²SCAN's, whose gap is 4.85 eV with the supercell's settings. Unless it is said below, a deep level stays put while those edges move, so its depth changes by that edge's shift.", "The formation energies and levels are from single points in our DFT code with r²SCAN, at the same k-point, on the structures that VASP relaxed: the perfect cell's and the defect's at charges of +1 and 0, and also as the trapped electron distorts it. The elements' energies are our DFT code's too, as the chemical potentials are. The structures, the spins, the orbitals that decide which states count and the relaxation that follows a capture are VASP's. So are r²SCAN's own gap and band edges above, and the energy by which the perfect crystal traps a carrier, which therefore compares only roughly with the energies here.", "At the level (+1/0) the electron is localised on a single Zr (one with 6 O neighbours). Its energy is taken from the orbital that it fills, in the distorted cell with that orbital empty, since r²SCAN would spread it out, and moves with the conduction-band bottom from r²SCAN to HSE06. It isn't known whether the defect can turn negative, since no starting structure put a second electron into the first one's distortion.", "At a charge of +1, it has 6 O at 2.41 Å, where Ca had 6 O at 2.37 Å. At a charge of 0 the defect has the localised electron. 86% of its orbital is on one Zr. The Zr's 6 bonds to O, of 2.06 to 2.09 Å, lengthen by 0.09 Å.", "At a charge of 0 the defect can capture a hole from the valence-band top, which frees 4.47 eV. The atoms then move, by 2.8 amu^½ Å in mass-weighted distance, and give 1.24 eV to phonons, so the emission peaks at 3.23 eV. Of that relaxation, 0.35 eV is the correction for the cell's size, mostly for the ions' polarisation beyond it. The motion and its forces are only those within the cell. By the forces that set off that motion, the phonons' mean energy is 80 meV, and so the Huang–Rhys factor is 15. That makes the band 0.74 eV wide at half its height in the cold, and 0.78 eV at 300 K. The two states' parabolas cross 2.1 eV up, which is the classical barrier to capture without light. Any error in HSE06's gap passes into these energies. Stiff modes rule the phonons' mean energy, so the Huang–Rhys factor is a lower bound. The hole is taken from its band's edge, though by this method it first traps itself in this crystal, by 1.06 eV, which would lower the zero-phonon line by as much. In our tests in GaN, this method's emission peaks were 0.15 to 0.9 eV too low.", "Where La has a partly filled d or f shell, its levels are less sure, since r²SCAN misplaces such a shell. At a charge of −1 the extra electrons spread widely from each of the search's usual starting structures that settled in PBEsol, whose conduction band lies too low. A DX centre isn't ruled out.", "By this method an electron also traps itself in the perfect crystal, by 1.22 eV, so no more than the rest of its depth binds it to the defect.", "O₂ is taken as no richer than at 1000 K and 1 bar, and all else is at 0 K. With the Fermi level less than 3.40 eV above the valence-band top its energy is below zero, so it would form until it had pushed the Fermi level back.", "Only the nearest neighbours are listed, so longer bonds may be left out. HSE06 often makes so wide a gap too narrow, by a few tenths of an eV or, in the widest, by over 2 eV, so levels may lie further from one edge or both than is given, and one just inside the true gap may be missed. The edges' error also passes into the formation energies of charged states, and of those with a shallow or localised carrier."]}, "run_times": {"this_property": ["Our DFT code, r²SCAN single point (32 atoms, 3×3×3 k-mesh): 9 s on 4 vCPUs (Intel Xeon 6975P-C).", "Our DFT code, HSE06 single point with band energies (32 atoms, 3×3×3 k-mesh, bands at 1 k-point): 1.8 min on 16 vCPUs (AMD EPYC).", "Our DFT code, r²SCAN single point with band energies (32 atoms, 54 k-points, bands at 4 k-points): 10 s on 16 vCPUs (AMD EPYC).", "Our DFT code, r²SCAN DFPT Γ-point phonons, permittivity and Born charges with their ground state (32 atoms, 3×3×3 k-mesh, further k-points of its own for the field's response): 59 s on 16 vCPUs (AMD EPYC).", "pydefect, finite-size charge corrections, 14 runs: 2 to 5 s each on 4 vCPUs, summing to 38 s.", "Our DFT code, r²SCAN single point, 4 runs (128 atoms, 1 k-point): from 37 s to 89 s (both of those: charged cell) on 4 vCPUs (Intel Xeon), summing to 4.2 min.", "Our DFT code, r²SCAN single point with band energies (32 atoms, 54 k-points, bands at 14 k-points): 19 s on 4 vCPUs (Intel Xeon).", "Its runs, timed or not, include those on the perfect crystal, and any on an element, but not those behind its hull of competing phases."]}}